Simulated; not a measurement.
{"formula": "Pt5AgAs", "space_group": "P4/mmm", "property": "electric field gradients and quadrupole couplings", "method": {"name": "r²SCAN", "program": "dft", "known_error": "In our tests on 74 crystals, 83 quadrupole couplings of various elements lay typically 10% from the measured ones, and within 25% four times in five, though small ones can be far off."}, "notes": ["The gradients are for atoms at rest. Vzz is the tensor's principal value of largest size. A coupling is the size of eQVzz/h, for the isotope's tabulated quadrupole moment Q (Stone, IAEA, INDC(NDS)-0833, 2021). A site's number counts its element's sites in the structure's order.", "Spin–orbit coupling is left out, which can move the gradients at and beside Pt. In our tests it moved some heavy elements' by next to nothing, and Bi's in Bi₂Se₃ by over half."], "caution": "Some of these results are doubtful; see the notes after them.", "values": {"sites": {"Pt1": {"Vzz_1e21_V_per_m2": null}, "Pt2": {"Vzz_1e21_V_per_m2": null}, "Ag": {"Vzz_1e21_V_per_m2": 1.06, "asymmetry": 0.0}, "As": {"Vzz_1e21_V_per_m2": 1.74, "asymmetry": 0.0, "Vzz_axis": "along c", "isotope": "75As", "quadrupole_coupling_size_MHz": 13.1, "highest_NQR_line_MHz": 6.55}}}, "structure": {"cell": {"a": 3.95, "c": 7.254}, "sites": [["Pt", "1a", 0, 0, 0], ["Pt", "4i", 0, 0.5, 0.2838], ["Ag", "1c", 0.5, 0.5, 0], ["As", "1b", 0, 0, 0.5]], "relaxed_in": "r²SCAN", "starting_structure": "a calculated one from the Alexandria database"}, "ground_state": {"method": "r²SCAN", "program": "dft", "energy_above_hull_meV_per_atom": 46, "magnetic_order": "none"}, "notes_on_the_results": {"notes": ["In 10²¹ V/m², Vzz comes out as −0.37 (asymmetry 0.00) at Pt1 and −4.23 (asymmetry 0.33) at Pt2. That isn't given as a value, since it's what is left of large parts that cancel, on which our codes have disagreed.", "By Löwdin's projections, As's p orbital along the axis of Vzz holds 1.14 electrons, and the two across it 1.16 each on average. These counts move charge from anions to cations, so they compare only between sites with like neighbours, and to about 0.03 electron. In our tests an imbalance of under 0.2 electron followed the gradient poorly.", "At Ag, a coarser mesh of k-points may change the gradient by up to a quarter, or by 0.04 × 10²¹ V/m² where it is small."]}, "run_times": {"this_property": ["r²SCAN single point with electric field gradients (7 atoms, 3,468 k-points): 14 s on 16 vCPUs (AMD EPYC).", "r²SCAN single point with electric field gradients (7 atoms, 1,536 k-points): 23 s on 4 vCPUs (AMD EPYC).", "r²SCAN single point (7 atoms, 810 k-points): 18 s on 4 vCPUs (AMD EPYC).", "Together these used 6.5 vCPU-minutes."]}}